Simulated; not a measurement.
{"formula": "CrFe2Ni", "space_group": "I4/mmm", "property": "magnetic ground state among collinear orders", "method": {"name": "r²SCAN", "program": "dft", "known_error": "On metals of V to Ni other than oxides and halides in our tests, it told rightly whether a magnet has a net moment or is an antiferromagnet in 82 of 96, made strong magnets' net moments 14% too large on average, and gave moments to 13 of 22 that have no magnetic order. Its competing phases and elements may have used any of our builds. Put on one zero, their energies agreed within 0.13 meV per atom in nine of ten, but about one magnetic run in fifty ended in another state."}, "notes": ["The moments are spins alone, and a site's is that within a sphere whose radius is about 0.4 of its atom's shortest bond.", "Moments that are too large can reverse the polarisation's sign, as they do in iron.", "r²SCAN puts the magnetic metals Cr, Fe and Co too low in energy beside many of their compounds, so one that has been made can seem unstable, most of all where that element is among its competing phases.", "In our tests r²SCAN made most magnetic metals' net moments too large, a few by over half. A weak moment can be several times too large, and even a large one may not be real."], "caution": "Some of these results are doubtful; see the notes after them.", "values": {"magnetic_order": "ferrimagnetic", "kind_of_order_is_decided_in_this_method": true, "net_moment_μB_per_formula_unit": 2.55, "magnetisation_T": 0.63, "site_moments_μB": {"Cr": -2.79, "Fe": 2.74, "Ni": 0.35}, "spin_polarisation_at_fermi_level_percent": -39, "list_of_orders": [{"order": "the ground state's order (spins opposed in none of the Fe–Fe pairs at 2.52 Å, all of the Cr–Fe pairs at 2.57 Å and none of the Fe–Fe pairs at 3.69 Å)", "energy_meV_per_magnetic_atom": 0}, {"order": "spins opposed in none of the Fe–Fe pairs at 2.52 Å, half of the Cr–Fe pairs at 2.57 Å and all of the Fe–Fe pairs at 3.69 Å", "energy_meV_per_magnetic_atom": 188}, {"order": "spins opposed in half of the Fe–Fe pairs at 2.52 Å, 3/4 of the Cr–Fe pairs at 2.57 Å and half of the Fe–Fe pairs at 3.69 Å", "energy_meV_per_magnetic_atom": 248}, {"order": "spins opposed in all of the Fe–Fe pairs at 2.52 Å, half of the Cr–Fe pairs at 2.57 Å and all of the Fe–Fe pairs at 3.69 Å", "energy_meV_per_magnetic_atom": 351}]}, "structure": {"cell": {"a": 3.565, "c": 7.388}, "sites": [["Cr", "2a", 0, 0, 0], ["Fe", "4d", 0, 0.5, 0.25], ["Ni", "2b", 0, 0, 0.5]], "relaxed_in": "r²SCAN", "starting_structure": "a calculated one from the Alexandria database"}, "ground_state": {"method": "r²SCAN", "program": "dft", "energy_above_hull_meV_per_atom": 90}, "notes_on_the_results": {"notes": ["By their coarse meshes of k-points, the list's energies can be several meV off.", "The polarisation is averaged over about 0.1 eV, and is negative since it favours the minority spin.", "Spins are parallel out to 2.52 Å, and opposed in all of the Cr–Fe pairs at 2.57 Å and in none of the Cr–Cr pairs at 3.57 Å.", "This is the lowest state found from 11 collinear starts. The list's distances and energies, per Cr or Fe atom, are from rougher runs with fewer k-points, on the structure relaxed from parallel spins. Some spins of a parallel start turned over by themselves, so there is no relaxed parallel state to compare with. The list leaves out further states, from +287 up."]}}